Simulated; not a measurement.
{"formula": "AlV3O9", "space_group": "C2/c", "property": "elastic stiffness", "method": {"name": "r²SCAN, from the stresses under strains of about 1% with the atoms relaxed, at 0 K", "program": "dft", "known_error": "In our tests of r²SCAN on semiconductors and insulators without moments, the bulk modulus was typically 6% from the measured one (167 crystals), and the shear modulus 4%, mostly too high (57)."}, "notes": ["The constants are the independent ones, in Voigt's notation, with x along a and y in the plane of a and b.", "The first three moduli are a polycrystal's, as Hill's means of Reuss's and Voigt's bounds, and they give the sound speeds and the Debye temperature. The hydrostatic bulk modulus is a single crystal's, in the limit of zero pressure. The minimum conductivity is Cahill's estimate of what vibrations alone would carry in the same solid fully disordered, at high temperature, and isn't the crystal's.", "An elastically stable crystal can still have unstable vibrations.", "The remaining notes are on the crystal's structure and ground state.", "In our tests on thirteen oxides of pentavalent V, the gap in r²SCAN was from 13% narrower than the measured one to 30% wider, and more often wider."], "structure": {"cell": {"a": 13.834, "b": 6.854, "c": 9.838, "beta": 125.85}, "sites": [["Al", "4c", 0.25, 0.25, 0], ["V", "4e", 0, 0.4858, 0.25], ["V", "8f", 0.1248, 0.1031, 0.1823], ["O", "4a", 0, 0, 0], ["O", "8f", 0.0734, 0.3337, 0.1939], ["O", "8f", 0.1033, 0.3762, 0.9076], ["O", "8f", 0.1693, 0.0355, 0.8476], ["O", "8f", 0.2333, 0.1294, 0.1586]], "relaxed_in": "r²SCAN", "starting_structure": "a calculated one from the Alexandria database"}, "values": {"bulk_modulus_GPa": 49.6, "shear_modulus_GPa": 35.1, "young_modulus_GPa": 85.2, "poisson_ratio": 0.21, "elastically_stable": true, "elastic_constants_GPa": {"C11": 85.6, "C12": 37.2, "C13": 16.5, "C22": 110, "C23": 35.6, "C33": 83.5, "C44": 24.7, "C55": 48.6, "C66": 47.5, "C15": -7.3, "C25": 3.6, "C35": 8.5, "C46": 2.1}, "density_g_per_cm3": 2.84, "hydrostatic_bulk_modulus_GPa": 48.2, "bulk_modulus_bounds_GPa": [48.2, 50.9], "shear_modulus_bounds_GPa": [33.4, 36.8], "universal_anisotropy_index": 0.57, "bulk_over_shear_modulus": 1.41, "young_moduli_along_x_y_z_GPa": [71.1, 84.0, 70.4], "linear_compressibilities_along_x_y_z_per_TPa": [8.46, 3.34, 8.93], "longitudinal_sound_speed_km_per_s": 5.82, "transverse_sound_speed_km_per_s": 3.51, "mean_sound_speed_km_per_s": 3.88, "debye_temperature_K": 474, "minimum_lattice_thermal_conductivity_W_per_m_K": 1.2}, "ground_state": {"method": "r²SCAN", "program": "dft", "energy_above_hull_meV_per_atom": 5, "magnetic_order": "none"}, "run_times": {"this_property": ["r²SCAN relaxation in a fixed cell for the elastic constants, 6 runs (26 atoms, 60 k-points): from 46 s to 2.6 min (both of those: 5 steps) on 4 vCPUs, summing to 9.2 min.", "r²SCAN relaxation in a fixed cell for the elastic constants, 3 runs (26 atoms, 60 k-points): from 20 s (3 steps) to 50 s (5 steps) on 16 vCPUs (AMD EPYC), summing to 2.0 min.", "Together these used 68 vCPU-minutes."]}}